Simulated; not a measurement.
{"formula": "Y2CuZn", "space_group": "P4/mmm", "property": "relaxed structure and formation energy", "method": {"name": "r²SCAN", "program": "dft", "known_error": "On alloys and other crystals with few anions or none in our tests, it missed measured formation enthalpies by 0.05 eV per atom and volumes by 1.5% on average. Its competing phases and elements may have used any of our builds. Put on one zero, their energies agreed within 0.13 meV per atom in nine of ten, but about one magnetic run in fifty ended in another state."}, "notes": ["A learned potential took the relaxation's first steps, and DFT finished it. No distortion of lower symmetry was looked for, except any that an order of spins or orbitals brings, so the crystal may be unstable against one.", "The hull is built from a list of measured and predicted phases of these elements, in the same method. Most of those were relaxed by a learned potential and then loosely by DFT, which in a few left the potential's cell as it was.", "In our tests the cohesive energies of 22 transition metals missed by 0.4 eV per atom on average, and a compound carries its elements' errors in proportion.", "The states at the Fermi level are averaged over about 0.1 eV.", "The formation energy is relative to hcp Y (ferromagnetic in r²SCAN, unlike the real metal; the moments lower that metal by about 40 meV per Y atom), fcc Cu and hcp Zn."], "values": {"formation_energy_eV_per_atom": -0.294, "energy_above_hull_meV_per_atom": 20, "cohesive_energy_eV_per_atom": 3.7, "band_gap_eV": 0.0, "states_at_fermi_level_per_eV_per_atom": 0.62, "unenhanced_sommerfeld_coefficient_mJ_per_K2_per_mol_of_atoms": 1.47, "density_g_per_cm3": 5.87, "volume_Å3_per_atom": 21.71, "magnetic_order": "none", "dimensions_of_bonding": 3, "is_polar": false, "nearest_neighbours_Å": {"Y–Cu": 3.04, "Y–Zn": 3.04}, "neighbours": {"Y": "4 Cu at 3.04 Å, 4 Zn at 3.04 Å and 6 Y (4 at 3.51 and 2 at 3.52 Å)", "Cu": "8 Y at 3.04 Å, 4 Zn at 3.51 Å and 2 Cu at 3.52 Å", "Zn": "8 Y at 3.04 Å [cube]"}, "shortest_distances_of_other_pairs_Å": {"Zn–Zn": 3.52}, "lowest_mixture_of_other_formulas": [{"formula": "YCu", "space_group": "Pnma", "share_of_atoms": 0.5, "formation_energy_eV_per_atom": -0.242, "structure_is_from": "the Materials Project"}, {"formula": "YZn", "space_group": "Pm-3m", "share_of_atoms": 0.5, "formation_energy_eV_per_atom": -0.385, "structure_is_from": "the Materials Project"}], "energy_above_that_mixture_meV_per_atom": 20}, "structure": {"cell": {"a": 4.964, "c": 3.524}, "sites": [["Y", "2e", 0, 0.5, 0.5], ["Cu", "1a", 0, 0, 0], ["Zn", "1c", 0.5, 0.5, 0]], "relaxed_in": "r²SCAN", "before_relaxation": {"source": "a calculated one from the Alexandria database", "space_group": "P4/mmm", "cell": {"a": 4.987, "c": 3.549}, "sites": [["Y", "2e", 0, 0.5, 0.5], ["Cu", "1a", 0, 0, 0], ["Zn", "1c", 0.5, 0.5, 0]]}}, "notes_on_the_results": {"notes": ["Another structure of this formula, one built by analogy with a form of Tb₂CuZn, in space group P4/mmm too but with its atoms arranged differently, lies 6 meV per atom below the crystal. That structure has a formation energy of −0.300 eV per atom and 21.6 Å³ per atom, and is listed with 4 atoms in its primitive cell. On its own mesh of k-points, that structure's gap is zero in r²SCAN.", "No lower state came from starting with parallel or opposed spins."]}, "run_times": {"relaxation_and_ground_state": ["The learned potential PET-MAD, first guess at the structure, which DFT may not use (4 atoms): 10 s on 4 vCPUs (AMD EPYC).", "r²SCAN single point, 12 runs: from 6 s (4 atoms, 350 k-points, light settings) to 28 s (8 atoms, 192 k-points, spin-polarised, light settings) on 4 vCPUs (Intel Xeon), summing to 2.9 min.", "r²SCAN relaxation (4 atoms, 432 k-points, 4 steps): 15 s on 4 vCPUs (Intel Xeon).", "r²SCAN relaxation (4 atoms, 2,420 k-points, 5 steps): 9 s on 16 vCPUs (Intel Xeon).", "r²SCAN single point with band energies (4 atoms, 504 k-points, bands at 249 k-points): 16 s on 4 vCPUs (Intel Xeon).", "Together these used 17 vCPU-minutes."]}}